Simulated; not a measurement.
{"formula": "PtSeS", "space_group": "R-3m", "property": "band gap under pressure", "method": {"name": "r²SCAN+rVV10, from cells of slightly less and more volume with the shape and atoms relaxed, at 0 K", "program": "dft", "known_error": "In our tests of r²SCAN on nine mostly stiff crystals without moments, the gap's dE/d ln V was on average 1.0 eV from the measured one and its dE/dP 7 meV per GPa, though a soft crystal's error per GPa can be many times that."}, "notes": ["Its molecules, chains or layers are only weakly bound to one another, so the modulus, and any slope per GPa, is rough.", "The slopes leave out spin–orbit coupling, which can change them."], "caution": "The crystal's structure or ground state is in some doubt; see the notes after the results.", "values": {"gap_slope_with_pressure_meV_per_GPa": -229, "gap_slope_with_log_volume_eV": 6.9, "least_direct_gap_slope_with_log_volume_eV": 2.51, "hydrostatic_bulk_modulus_GPa": 30.1}, "structure": {"cell": {"a": 3.624, "c": 32.234}, "sites": [["Pt", "6c", 0, 0, 0.0759], ["Se", "6c", 0, 0, 0.2156], ["S", "6c", 0, 0, 0.372]], "relaxed_in": "r²SCAN+rVV10", "starting_structure": "a calculated one from the Open Quantum Materials Database"}, "ground_state": {"method": "r²SCAN+rVV10", "program": "dft", "energy_above_hull_meV_per_atom": 18, "band_gap_eV": 0.32, "band_gap_with_spin_orbit_eV": 0.34, "magnetic_order": "none"}, "notes_on_the_results": {"notes": ["With 1% less and more volume (steps of 0.01 in ln V), and the shape and atoms relaxed, the pressure changes by +0.32 and −0.28 GPa, which is a bulk modulus of 30.1 GPa. Each 1% of volume changes a by 0.04% and c by 0.92%.", "The r²SCAN+rVV10 gap changes by −69 meV when squeezed and by +70 meV when stretched, so dE/d ln V is 6.90 eV and dE/dP is −229.0 meV per GPa.", "The least direct gap changes by −25 meV when squeezed and by +26 meV when stretched, so its dE/d ln V is 2.51 eV and its dE/dP is −83.4 meV per GPa.", "The remaining notes are on the crystal's structure and ground state.", "Another structure of this formula, one from the Materials Project in space group P3m1, lies 7 meV per atom below the crystal.", "In r²SCAN+rVV10, a gap as narrow as this crystal's is often half the real one, or less."]}, "run_times": {"this_property": ["r²SCAN+rVV10 relaxation in a fixed cell, 5 runs (6 atoms, 432 k-points): from 5 s (1 step) to 11 s (5 steps) on 16 vCPUs (Intel Xeon), summing to 34 s.", "r²SCAN+rVV10 single point with band energies, 3 runs (6 atoms, 196 k-points, bands at 44 k-points): 8 to 10 s each on 4 vCPUs (Intel Xeon), summing to 28 s.", "Together these used 11 vCPU-minutes."]}}